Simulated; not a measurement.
{"formula": "SiSb2", "space_group": "Pbam", "property": "electric field gradients and quadrupole couplings", "method": {"name": "r²SCAN+rVV10", "program": "dft", "known_error": "In our tests on 74 crystals, 83 quadrupole couplings of various elements lay typically 10% from the measured ones, and within 25% four times in five, though small ones can be far off."}, "notes": ["The gradients are for atoms at rest. Vzz is the tensor's principal value of largest size. A coupling is the size of eQVzz/h, for the isotope's tabulated quadrupole moment Q (Stone, IAEA, INDC(NDS)-0833, 2021). A site's number counts its element's sites in the structure's order.", "Spin–orbit coupling is left out, which can move the gradients at and beside Sb. In our tests it moved some heavy elements' by next to nothing, and Bi's in Bi₂Se₃ by over half.", "The remaining notes are on the crystal's structure and ground state.", "Without spin–orbit coupling, a narrow gap in r²SCAN+rVV10 of a compound of Sb, Te, Hg or Tl can be too wide as well as too narrow."], "caution": "Some of these results are doubtful; see the notes after them.", "structure": {"cell": {"a": 10.831, "b": 16.053, "c": 4.067}, "sites": [["Si", "4g", 0.0897, 0.1381, 0], ["Si", "4h", 0.1898, 0.7615, 0.5], ["Sb", "4g", 0.1633, 0.2903, 0], ["Sb", "4g", 0.2727, 0.0331, 0], ["Sb", "4h", 0.0533, 0.8957, 0.5], ["Sb", "4h", 0.0849, 0.6127, 0.5]], "relaxed_in": "r²SCAN+rVV10", "starting_structure": "a guess, made by putting other elements into another crystal's structure, and relaxing or resizing it with learned potentials"}, "values": {"sites": {"Si1": {"Vzz_1e21_V_per_m2": 0.52, "asymmetry": 0.37}, "Si2": {"Vzz_1e21_V_per_m2": 0.25, "asymmetry": 0.93}, "Sb1": {"Vzz_1e21_V_per_m2": -14.8, "asymmetry": 0.04, "Vzz_axis": "at 51° to its shortest bond (to Si)", "isotope": "121Sb", "quadrupole_coupling_size_MHz": 194, "highest_NQR_line_MHz": 58.2}, "Sb2": {"Vzz_1e21_V_per_m2": -17.8, "asymmetry": 0.21, "Vzz_axis": "at 41° to its shortest bond (to Si)", "isotope": "121Sb", "quadrupole_coupling_size_MHz": 234, "highest_NQR_line_MHz": 69.6}, "Sb3": {"Vzz_1e21_V_per_m2": -16.2, "asymmetry": 0.08, "Vzz_axis": "at 60° to its shortest bond (to Si)", "isotope": "121Sb", "quadrupole_coupling_size_MHz": 212, "highest_NQR_line_MHz": 63.6}, "Sb4": {"Vzz_1e21_V_per_m2": -16.8, "asymmetry": 0.36, "Vzz_axis": "at 49° to its shortest bond (to Si)", "isotope": "121Sb", "quadrupole_coupling_size_MHz": 220, "highest_NQR_line_MHz": 64.4}}}, "ground_state": {"method": "r²SCAN+rVV10", "program": "dft", "energy_above_hull_meV_per_atom": 102, "magnetic_order": "none"}, "notes_on_the_results": {"notes": ["By Löwdin's projections, Sb2's p orbital along the axis of Vzz holds 1.22 electrons, and the two across it 0.98 each on average; Sb3's p orbital along the axis of Vzz holds 1.26 electrons, and the two across it 0.99 each on average; Sb4's p orbital along the axis of Vzz holds 1.23 electrons, and the two across it 0.99 each on average. These counts move charge from anions to cations, so they compare only between sites with like neighbours, and to about 0.03 electron. In our tests such counts followed large changes of a gradient, but not always those of about 10%.", "Where the asymmetry is near 1, Vzz's sign and axis say little."]}, "run_times": {"this_property": ["r²SCAN+rVV10 single point with electric field gradients (24 atoms, 60 k-points): 15 s on 16 vCPUs (AMD EPYC).", "r²SCAN+rVV10 single point (24 atoms, 60 k-points): 23 s on 16 vCPUs (AMD EPYC).", "Together these used 10 vCPU-minutes."]}}